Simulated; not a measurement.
{"formula": "Ag3Zn2Al", "space_group": "P4/mmm", "property": "electric field gradients and quadrupole couplings", "method": {"name": "r²SCAN", "program": "dft", "known_error": "In our tests on 74 crystals, 83 quadrupole couplings of various elements lay typically 10% from the measured ones, and within 25% four times in five, though small ones can be far off."}, "notes": ["The gradients are for atoms at rest. Vzz is the tensor's principal value of largest size. A coupling is the size of eQVzz/h, for the isotope's tabulated quadrupole moment Q (Stone, IAEA, INDC(NDS)-0833, 2021). A site's number counts its element's sites in the structure's order."], "caution": "Some of these results are doubtful; see the notes after them.", "structure": {"cell": {"a": 3.165, "c": 9.381}, "sites": [["Ag", "1a", 0, 0, 0], ["Ag", "2g", 0, 0, 0.3313], ["Zn", "2h", 0.5, 0.5, 0.1631], ["Al", "1d", 0.5, 0.5, 0.5]], "relaxed_in": "r²SCAN", "starting_structure": "a calculated one from the Alexandria database"}, "values": {"sites": {"Ag1": {"Vzz_1e21_V_per_m2": -0.5, "asymmetry": 0.0}, "Ag2": {"Vzz_1e21_V_per_m2": -0.28, "asymmetry": 0.0}, "Zn": {"Vzz_1e21_V_per_m2": 0.37, "asymmetry": 0.0, "isotope": "67Zn", "quadrupole_coupling_size_MHz": 1.09, "highest_NQR_line_MHz": 0.327}, "Al": {"Vzz_1e21_V_per_m2": -0.39, "asymmetry": 0.0, "Vzz_axis": "along c", "isotope": "27Al", "quadrupole_coupling_size_MHz": 1.38, "highest_NQR_line_MHz": 0.414}}}, "ground_state": {"method": "r²SCAN", "program": "dft", "energy_above_hull_meV_per_atom": 29, "magnetic_order": "none"}, "notes_on_the_results": {"notes": ["At Al, a coarser mesh of k-points changes the gradient by 13%.", "By Löwdin's projections, Al's p orbital along the axis of Vzz holds 1.07 electrons, and the two across it 0.86 each on average. These counts move charge from anions to cations, so they compare only between sites with like neighbours, and to about 0.03 electron. In our tests such counts followed large changes of a gradient, but not always those of about 10%.", "At Ag1, Ag2 and Zn, a coarser mesh of k-points may change the gradient by up to a quarter, or by 0.04 × 10²¹ V/m² where it is small."]}, "run_times": {"this_property": ["r²SCAN single point with electric field gradients (6 atoms, 3,888 k-points): 10 s on 16 vCPUs (AMD EPYC).", "r²SCAN single point with electric field gradients (6 atoms, 1,960 k-points): 18 s on 4 vCPUs (AMD EPYC).", "r²SCAN single point (6 atoms, 968 k-points): 15 s on 4 vCPUs (AMD EPYC).", "Together these used 4.9 vCPU-minutes."]}}